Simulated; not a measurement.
{"material": "amorphous SiO₂/largely crystalline HfO₂ with an oxide layer of 50% Ca and 50% Sr", "family": "dipole layers between amorphous silica and largely crystalline hafnia", "design": {"dopant": "Sr", "codopant": "Ca", "share": 50}, "added_cations_1e14_per_cm2": {"Ca": 3.63, "Sr": 3.63}, "method": "Learned potentials made this structure. NEP89 quenched the two films, and PET-MAD relaxed them, and then, with every mass set to 25 u, melted the middle of the stack at 5000 K, held it at 3200 K for 4.5 ps, cooled it to 1400 K in 9 ps and then to 100 K, and relaxed it. r²SCAN at 500 eV (PAW, Γ point, dipole correction) then relaxed it for up to 12 steps, towards 0.12 eV/Å. Atoms tagged 0 stayed where the potentials put them, and those tagged 2 moved as one body. The undoped stacks' and crystalline oxides' values were calculated beforehand in the DFT code, with the same PAW files. A threshold shift is the vacuum step of a blank, which is the same stack with a layer of HfO₂, less this stack's.", "check_against_measurements": "This method missed its check: for six elements, differences between mean shifts were 0.32 V off, where 0.25 was allowed and predicting no change gives 0.44. That supports a large change's direction, and not its size. The other quantities are unchecked. No measured shift was compared for Ca. Measured with Sr alone, in other stacks: the most negative of five caps of unknown dose (Kirsch et al., Applied Physics Letters, 2008), whose shifts were 0.25 to 0.6 V in size (Sivasubramani et al., VLSI Symposium 2007).", "limits": "There is no silicon channel, gate metal or fixed charge, and the layer was put at the interface by hand. The potentials have no explicit long-range electrostatics. PET-MAD's energies favour large dipoles more than r²SCAN's do, so it probably exaggerates differences between layers. The slab's free faces can set its gap. The melt's height is fixed by an assumed volume for each oxide, which the added thickness mostly repeats.", "note": "This is one small glass. Its step scatters from glass to glass by 0.6 to 1.2 V, depending on the layer, so only the mean of many is a prediction. A state's shares are as the DFT code divides it among the atoms, and another division would give other shares.", "zero_of_the_shifts": "The blank only adds HfO₂ to HfO₂, which should shift nothing, yet its vacuum step lies 0.26 ± 0.05 V from that of the stack with no layer, for an unknown cause. So the zero of these shifts is unsure by about that much, and those from the blank were mostly more negative than the measured ones.", "threshold_shift_of_all_cells_V": {"mean": -1.178, "standard_error": 0.075, "cells": 127, "mean_from_the_stack_with_no_layer": -0.917}, "r2SCAN": {"vacuum_step_hafnia_less_silica_eV": -0.725, "slab_gap_eV": 4.097, "highest_filled_state_shares": {"O": 0.95, "Si": 0.0, "Hf": 0.03, "Sr": 0.02, "Ca": 0.01}, "lowest_empty_state_shares": {"O": 0.57, "Si": 0.06, "Hf": 0.21, "Sr": 0.11, "Ca": 0.05}, "threshold_shift_V": -0.919, "largest_force_left_eV_per_angstrom": 0.369, "dopants": {"Ca": {"effective_coordination_number": 4.95, "oxygen_bond_angstrom": 2.313, "share_of_its_oxygens_on_Si": 0.35, "share_of_its_oxygens_on_Hf": 0.65}, "Sr": {"effective_coordination_number": 5.08, "oxygen_bond_angstrom": 2.535, "share_of_its_oxygens_on_Si": 0.47, "share_of_its_oxygens_on_Hf": 0.63}}, "Si_O_Si_bridges": 44, "oxygens_on_one_Si": 8, "O_O_bonds": 0}, "structure_from_the_learned_potentials": {"cell_angstrom": [10.5, 10.5, 29.0], "elements": "O Si Si O O Si Si O O Si O O Si O O O O O Si O O O O O O O O O Si O O Si O O O Si Si O O O Si O O O Si O O Si O O Si Si Si O Si O O O O Si O O Si Si Si O Si Si O O O O O O Hf O Hf Hf O O O O Hf Hf O Hf O O O O O O Hf Hf O O Hf Hf O O Hf O O Hf Hf O O O O Hf Hf O O Hf O O Hf O O O O O Hf O O Hf O Hf O Hf O O O O Hf O O O Hf O O O O Hf O Sr Sr Ca O Sr O Sr Ca O Ca O O O Ca O", "tags": "0111010000010110100011110101010100000000111101111010001110010101110110011122112221212211122212112211221222211112112111221212121112222212112211211111111111111111", "positions_angstrom": [[0.079, 10.281, 7.844], [8.798, 1.953, 11.103], [7.214, 5.428, 11.272], [3.235, 0.639, 10.556], [1.404, 2.57, 7.641], [6.536, 3.084, 9.31], [5.028, 10.358, 7.209], [2.867, 2.865, 5.53], [10.083, 4.404, 7.864], [9.795, 4.608, 6.253], [2.537, 8.238, 8.613], [7.601, 2.193, 10.09], [1.362, 2.436, 6.019], [8.375, 8.695, 12.098], [5.611, 10.488, 11.235], [9.0, 10.304, 5.685], [8.346, 6.54, 10.714], [5.268, 10.115, 8.788], [1.043, 3.939, 8.44], [8.203, 4.44, 5.902], [9.057, 9.025, 9.482], [5.838, 6.28, 11.654], [5.064, 0.408, 14.513], [1.169, 9.421, 10.359], [4.459, 1.349, 6.905], [2.155, 9.978, 12.809], [0.972, 0.906, 5.629], [4.306, 8.19, 10.618], [0.024, 10.211, 6.207], [1.262, 1.633, 11.824], [4.045, 9.175, 6.676], [4.643, 1.348, 10.987], [6.815, 3.069, 7.685], [0.403, 8.743, 5.686], [2.076, 5.134, 8.046], [9.358, 0.05, 8.897], [3.682, 5.298, 8.268], [0.218, 3.483, 5.492], [10.279, 6.094, 5.803], [7.656, 1.917, 5.566], [4.42, 6.59, 10.97], [0.98, 6.847, 13.127], [1.358, 3.484, 9.914], [4.637, 2.087, 12.402], [0.621, 7.326, 6.426], [4.058, 5.525, 9.817], [7.755, 4.822, 12.653], [5.422, 9.279, 10.141], [6.712, 8.375, 9.991], [2.228, 7.192, 6.215], [1.62, 6.102, 11.891], [4.264, 2.882, 6.376], [7.805, 0.562, 6.43], [8.265, 0.832, 7.976], [1.902, 0.076, 11.346], [5.139, 2.355, 9.8], [6.753, 4.553, 9.968], [6.435, 10.212, 6.426], [4.238, 3.925, 7.634], [0.84, 3.164, 11.389], [4.31, 6.599, 7.514], [1.144, 6.749, 10.437], [3.308, 7.849, 7.224], [4.716, 1.95, 14.068], [1.123, 8.021, 9.361], [9.7, 0.904, 10.219], [7.058, 3.302, 6.114], [8.191, 8.185, 10.596], [1.39, 4.488, 12.165], [5.545, 3.432, 5.497], [0.199, 7.421, 8.01], [8.254, 1.523, 12.542], [9.144, 9.038, 17.568], [9.84, 5.67, 17.844], [4.057, 3.899, 21.982], [0.175, 3.901, 23.456], [5.099, 9.166, 19.338], [3.373, 7.045, 16.909], [5.472, 5.654, 21.499], [2.943, 5.648, 21.694], [2.617, 0.397, 23.505], [10.322, 2.738, 14.39], [6.72, 2.148, 23.082], [0.526, 5.943, 19.397], [8.194, 5.649, 21.694], [6.721, 9.147, 23.083], [1.108, 10.256, 16.612], [2.392, 2.048, 18.141], [6.158, 0.264, 18.792], [7.866, 7.397, 23.506], [5.426, 3.902, 23.454], [5.47, 2.151, 21.497], [3.388, 3.872, 18.057], [1.472, 9.146, 23.084], [2.463, 5.123, 16.784], [9.674, 3.972, 19.869], [1.471, 5.647, 23.085], [4.058, 7.399, 21.984], [9.591, 7.222, 15.672], [9.419, 7.19, 19.87], [1.471, 2.148, 23.082], [0.176, 0.401, 23.456], [4.638, 5.584, 17.8], [9.308, 3.898, 21.982], [9.308, 7.4, 21.983], [0.175, 7.403, 23.458], [0.221, 2.152, 21.499], [4.542, 7.069, 15.37], [10.246, 2.857, 17.642], [8.414, 7.318, 18.169], [5.792, 5.802, 19.394], [2.944, 9.148, 21.694], [1.959, 7.693, 15.632], [8.463, 3.978, 18.038], [7.867, 0.397, 23.505], [1.79, 4.319, 19.362], [8.368, 2.662, 14.377], [4.423, 3.9, 19.85], [2.616, 7.395, 23.507], [2.943, 2.15, 21.693], [7.235, 5.7, 17.723], [8.193, 9.149, 21.694], [2.274, 0.089, 18.366], [2.617, 3.898, 23.508], [0.568, 0.549, 19.259], [9.307, 0.399, 21.981], [3.744, 0.206, 19.85], [5.988, 2.313, 19.326], [6.676, 7.753, 19.101], [4.056, 0.399, 21.982], [5.425, 0.403, 23.455], [0.222, 5.653, 21.5], [8.193, 2.15, 21.692], [5.425, 7.402, 23.458], [0.405, 8.316, 16.67], [0.222, 9.152, 21.498], [3.733, 9.026, 17.783], [5.032, 2.726, 17.602], [6.722, 5.647, 23.084], [5.472, 9.152, 21.5], [4.294, 7.283, 19.903], [6.984, 4.067, 19.59], [7.867, 3.897, 23.507], [0.67, 2.596, 19.367], [3.245, 6.397, 12.082], [9.171, 6.786, 13.357], [5.932, 5.015, 15.632], [6.148, 1.076, 16.489], [7.664, 2.131, 18.092], [7.059, 10.176, 13.399], [6.061, 2.791, 14.554], [0.388, 4.746, 15.677], [3.02, 8.076, 13.79], [8.293, 4.014, 15.9], [9.404, 0.748, 17.291], [9.732, 3.256, 11.337], [3.335, 2.457, 14.702], [1.359, 7.452, 18.274], [1.535, 1.244, 14.35], [8.129, 0.95, 15.328]]}, "structure_after_r2SCAN": {"cell_angstrom": [10.5, 10.5, 29.0], "elements": "O Si Si O O Si Si O O Si O O Si O O O O O Si O O O O O O O O O Si O O Si O O O Si Si O O O Si O O O Si O O Si O O Si Si Si O Si O O O O Si O O Si Si Si O Si Si O O O O O O Hf O Hf Hf O O O O Hf Hf O Hf O O O O O O Hf Hf O O Hf Hf O O Hf O O Hf Hf O O O O Hf Hf O O Hf O O Hf O O O O O Hf O O Hf O Hf O Hf O O O O Hf O O O Hf O O O O Hf O Sr Sr Ca O Sr O Sr Ca O Ca O O O Ca O", "tags": "0111010000010110100011110101010100000000111101111010001110010101110110011122112221212211122212112211221222211112112111221212121112222212112211211111111111111111", "positions_angstrom": [[0.079, 10.281, 7.844], [8.704, 1.994, 11.021], [7.201, 5.513, 11.201], [3.065, 0.834, 10.292], [1.404, 2.57, 7.641], [6.486, 3.136, 9.279], [5.028, 10.358, 7.209], [2.867, 2.865, 5.53], [10.083, 4.404, 7.864], [9.795, 4.608, 6.253], [2.537, 8.238, 8.613], [7.48, 2.156, 10.031], [1.362, 2.436, 6.019], [8.344, 8.817, 12.233], [5.337, 10.668, 11.264], [9.0, 10.304, 5.685], [8.277, 6.67, 10.719], [5.268, 10.115, 8.788], [1.043, 3.939, 8.44], [8.203, 4.44, 5.902], [9.012, 9.063, 9.532], [5.78, 6.266, 11.657], [4.912, 1.065, 14.357], [1.085, 9.504, 10.221], [4.459, 1.349, 6.905], [2.138, 10.169, 12.566], [0.972, 0.906, 5.629], [4.252, 8.245, 10.718], [0.024, 10.211, 6.207], [1.12, 1.72, 11.693], [4.045, 9.175, 6.676], [4.441, 1.53, 10.853], [6.815, 3.069, 7.685], [0.403, 8.743, 5.686], [2.076, 5.134, 8.046], [9.358, 0.05, 8.897], [3.682, 5.298, 8.268], [0.218, 3.483, 5.492], [10.279, 6.094, 5.803], [7.656, 1.917, 5.566], [4.361, 6.61, 10.983], [0.873, 6.842, 13.198], [1.353, 3.591, 9.933], [4.289, 2.445, 12.151], [0.621, 7.326, 6.426], [4.037, 5.558, 9.815], [7.781, 4.844, 12.532], [5.33, 9.404, 10.225], [6.658, 8.562, 10.21], [2.228, 7.192, 6.215], [1.502, 6.174, 11.904], [4.264, 2.882, 6.376], [7.805, 0.562, 6.43], [8.265, 0.832, 7.976], [1.788, 0.228, 11.122], [5.05, 2.466, 9.674], [6.768, 4.613, 9.905], [6.435, 10.212, 6.426], [4.238, 3.925, 7.634], [0.695, 3.258, 11.356], [4.31, 6.599, 7.514], [1.074, 6.851, 10.466], [3.308, 7.849, 7.224], [4.503, 2.545, 13.807], [1.094, 8.061, 9.326], [9.658, 0.953, 10.191], [7.058, 3.302, 6.114], [8.157, 8.318, 10.731], [1.238, 4.563, 12.18], [5.545, 3.432, 5.497], [0.199, 7.421, 8.01], [8.137, 1.66, 12.465], [9.512, 10.083, 17.516], [9.972, 6.819, 17.177], [4.106, 4.994, 21.47], [0.224, 4.997, 22.945], [5.165, 10.258, 18.856], [3.472, 8.109, 16.482], [5.521, 6.749, 20.987], [2.992, 6.744, 21.182], [2.666, 1.493, 22.993], [10.244, 2.882, 14.004], [6.769, 3.243, 22.571], [0.51, 6.983, 18.877], [8.243, 6.744, 21.182], [6.77, 10.242, 22.571], [1.154, 11.146, 16.209], [2.478, 3.119, 17.609], [6.239, 1.408, 18.449], [7.915, 8.492, 22.994], [5.475, 4.997, 22.942], [5.518, 3.247, 20.985], [3.48, 4.948, 17.648], [1.521, 10.241, 22.572], [2.749, 6.046, 16.145], [9.775, 5.084, 19.292], [1.52, 6.743, 22.573], [4.107, 8.494, 21.472], [9.176, 8.683, 15.442], [9.381, 8.14, 19.329], [1.52, 3.243, 22.57], [0.224, 1.497, 22.944], [4.69, 6.681, 17.409], [9.357, 4.994, 21.47], [9.356, 8.495, 21.471], [0.224, 8.498, 22.947], [0.27, 3.248, 20.987], [4.672, 8.003, 14.933], [10.377, 3.878, 17.092], [8.446, 8.425, 17.537], [5.925, 6.918, 18.907], [2.993, 10.243, 21.182], [2.014, 8.693, 15.208], [8.61, 5.067, 17.427], [7.916, 1.492, 22.993], [1.873, 5.399, 18.864], [8.311, 3.239, 13.985], [4.561, 4.991, 19.391], [2.665, 8.491, 22.995], [2.992, 3.246, 21.181], [7.308, 6.711, 17.108], [8.242, 10.244, 21.182], [2.35, 1.156, 17.89], [2.666, 4.993, 22.996], [0.68, 1.655, 18.803], [9.356, 1.495, 21.469], [3.768, 1.268, 19.349], [6.148, 3.482, 18.888], [6.682, 8.878, 18.393], [4.105, 1.494, 21.47], [5.474, 1.498, 22.943], [0.271, 6.748, 20.988], [8.242, 3.245, 21.181], [5.474, 8.497, 22.946], [0.458, 9.245, 16.316], [0.27, 10.247, 20.986], [3.855, 10.129, 17.255], [5.155, 3.869, 17.146], [6.771, 6.743, 22.572], [5.521, 10.247, 20.988], [4.396, 8.397, 19.408], [7.139, 5.229, 19.082], [7.916, 4.993, 22.995], [0.758, 3.679, 18.857], [3.148, 6.398, 12.06], [9.05, 6.982, 13.747], [5.781, 5.724, 15.269], [5.999, 2.001, 16.193], [7.794, 3.245, 17.652], [7.039, 10.401, 13.662], [5.801, 3.482, 14.198], [1.189, 4.604, 14.937], [3.094, 8.392, 13.36], [8.418, 4.867, 15.274], [9.426, 1.722, 16.904], [9.601, 3.35, 11.152], [3.062, 3.06, 14.38], [1.571, 8.414, 17.845], [1.563, 1.367, 14.04], [7.913, 1.683, 15.168]]}, "run_times": ["melt and quench of 2 cells with the learned potential PET-MAD, 64 runs (160 atoms): 1,929 to 5,325 s each on 4 vCPUs (AMD EPYC, Intel Xeon).", "r²SCAN relaxation, 127 runs (160 atoms): 106 to 887 s each on 16 vCPUs (AMD EPYC, Intel Xeon).", "HSE06 single point, 4 runs (160 atoms): 398 to 723 s each on 16 vCPUs (AMD EPYC, Intel Xeon)."]}